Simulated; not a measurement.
{"formula": "HoBi", "space_group": "Fm-3m", "property": "optical response and colour of a metal", "method": {"name": "r²SCAN+rVV10", "program": "our DFT code", "known_error": "In our tests on 21 metals, its reflectance near 633 nm missed the measured one by 4 percentage points in the median, but by 19 to 28 in copper, TiN and AuAl₂, and in an earlier test by 38 in VN."}, "notes": ["The spectrum is that of independent particles, without local fields or spin–orbit coupling. The free electrons' damping isn't calculated, but taken as 0.1 eV. The transitions between bands are smeared by 0.1 eV, and their lifetimes, which would smooth peaks and dips, are left out.", "A reflectance is a flat surface's at normal incidence, and the colour is that of its mirror reflection in daylight. They and ε are means over polarisations. The film is free-standing and has that mean ε, and the sunlight is AM1.5G. The sphere is far smaller than the wavelength, and a value for a range is a mean over photon energy.", "The 4f electrons of Ho are held in the core, so every transition from or to them is missing.", "The lowest plasmon is taken as the first energy at which ε₁ rises through zero with an ε₂ under 2, or under 5 if that zero is sharp. The strongest peak of energy loss can lie far higher. Over 8 eV ε₁ often grazes zero, so the plasmon can be many eV wide, and another zero could have counted. Its energy hasn't been tested against measurement.", "The remaining notes are on the crystal's structure and ground state.", "Ho is calculated as trivalent, with its 4f electrons held in the core, so their moment and levels are left out. Its PAW file is pslibrary's, regenerated with an added f projector that was set by agreement with VASP.", "The ground state's values with spin–orbit coupling are our DFT code's without it, plus the changes that VASP finds in r²SCAN, since our DFT code can't add it with our PAW files that hold 4f electrons in the core."], "values": {"unscreened_plasma_energy_of_free_electrons_eV": 2.38, "lowest_plasmon_eV": 13.1, "interband_onset_eV": null, "reflectance_percent": {"450 nm": 41, "550 nm": 41, "633 nm": 41, "650 nm": 41}, "permittivity_at_633_nm": {"ε1": 9.6, "ε2": 13}, "interband_ε2": {"0.5 eV": 8.3, "0.75 eV": 2.1, "1 eV": 9.1, "1.25 eV": 16, "1.5 eV": 14, "2 eV": 13, "3 eV": 13, "5 eV": 9.9}, "colour_CIELAB": {"L*": 70, "a*": 0, "b*": 0, "C*": 0}, "sunlight_absorbed_by_an_opaque_piece_percent": 58, "daylight_through_a_10_nm_film_percent": 32, "absorption_of_a_small_sphere_in_water_um2_per_um3": {"400 to 700 nm": 11, "700 to 1350 nm": 4.2}, "mean_interband_ε2_from_800_to_2500_nm": 9.6}, "structure": {"cell": {"a": 6.24}, "sites": [["Ho", "4a", 0, 0, 0], ["Bi", "4b", 0.5, 0.5, 0.5]], "relaxed_in": "r²SCAN+rVV10", "starting_structure": "a measured one from the Crystallography Open Database"}, "ground_state": {"method": "r²SCAN+rVV10", "program": "our DFT code", "energy_above_hull_meV_per_atom": 0, "magnetic_order_without_4f_moments": "none"}, "notes_on_the_results": {"notes": ["The mean ε₁ first rises through zero at 0.58 eV, but with an ε₂ of 8.6 that is too damped to count as a plasmon. The lowest zero that is sharp, or has little loss, is the plasmon at 13.10 eV.", "Up to 8 eV, the mean ε₂ of the transitions between bands has local peaks of 9.6 at 0.4 eV, 16 at 1.3 eV, 14 at 4.2 eV and 8.5 at 6.8 eV. It is already over 1 at 0.3 eV, the lowest energy that is looked at, so no onset is given. A clear window, in which it stays under 1 just above the plasmon, is looked for only where the plasmon lies under 5 eV.", "Between 0.5 and 5 eV, a small sphere of it in water absorbs with its most prominent peak at 0.59 eV, where its cross-section for each volume is 6.2 μm² per μm³ and ε is 0.66 + 8.1i. By 5 eV that cross-section has risen further, to 53. The sphere's plasmon needs ε₁ near −3.5 and a small ε₂."]}, "run_times": {"this_property": ["Our DFT code, r²SCAN+rVV10 single point with independent-particle optics (2 atoms, 1,024 k-points, 23 empty bands): 26 s on 4 vCPUs (AMD EPYC)."]}}